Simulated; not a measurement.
{"property": "binding of a point defect to a dislocation", "host": "Si", "host_structure": "diamond-cubic", "dislocation": "Lomer edge dislocation", "burgers_vector": "1/2⟨110⟩, 3.85 Å long", "line": "⟨110⟩", "glide_plane": "{001}", "form": "5/7 ring (rings as seen along the line)", "defect": "interstitial Ca", "series": ["Interstitials at the Lomer edge dislocation in Si, by defect", "Interstitial Ca at the dislocations of Si, by dislocation", "Interstitial Ca at the Lomer edge dislocation in diamond-cubic elements, by host"], "definition": "The defect's energy in the perfect crystal less that at its best place found at the core, each over the same cell without it, so that a positive value means attraction. The defect is defined by the atoms added and removed, and may take any shape. The main value has the Fermi level at the middle of each method's own gap, and on each side the charge that HSE06 makes stable there, among those found. The cores' own bands keep their filling.", "cell": "A periodic cell of 560 atoms, 15.4 Å long along the line, has two straight dislocations of opposite sign. Each lies 19 Å from the nearest other, and the cell was strained to cancel its mean stress, except along the line. One dislocation takes the defect.", "method": "Plane-wave PAW DFT in our DFT code, at 0 K, with no vibrations or spin–orbit coupling. Every run has a cutoff of 330 eV (the middle of its fade, and below the program's default for many elements) and Gaussian smearing of 0.01 eV. r²SCAN relaxed the structures, at its own lattice. The values in HSE06 and a dielectric-dependent r²SCAN hybrid (8.5% exact exchange, which is 1/ε∞ in r²SCAN) are single points on those. Each supercell's energy follows our DFT code's search for lower electronic states, magnetic ones included. The reference is a perfect supercell of 576 atoms with the same length along the line. Forces are under 0.02 eV/Å, at the k-point (¼, ¼, ¼). Charged cells have Kumagai and Oba's correction, with r²SCAN's static permittivity (a mean of 11.7), and the two cells are aligned by the potential at the atoms farthest from the cores. A charge counts only where our own test finds its carriers bound to the defect, and not spread through the cell or along a core. A carrier that only a hybrid's own relaxation would trap is missed.", "search": "At the core the learned potential PET-MAD made 96 relaxations, from unlike hollows and other places and from random leaps. At each charge of the main search another learned potential relaxed 76 starts. In 80 more in all, the interstitial had changed places with a near atom. DFT relaxed 8 structures: the lowest of those, and at other charges its own lowest. The perfect crystal was searched likewise, with 7 in DFT.", "known_errors": "This kind of calculation missed its small check against measurements. In Si, r²SCAN binds neutral O 44% and neutral B 90% more strongly than measured, and neutral Au 53% more weakly, though measurements average over sites. A weaker check of sites, mostly against images of nitride alloys, passed with 9 of 10: in eight cases in GaN, AlN and diamond (four from one experiment) r²SCAN puts the solute on the observed side of the core, as its size alone would, and in GaN it picks the dislocation that gathers more Al, but not the one that gathers more Mg. Binding energies in other hosts, and the charge levels, are unchecked. In 15 repeats, a cell with 1.8 times the atoms changed r²SCAN's binding by 0.025 eV (3%) on average, and by up to 0.08 eV (20%) for a charged dopant in GaAs. In 5, a longer line changed it by 0.016 eV (1%) on average. In 29 random cases, two searches from different seeds, one twice as wide and neither with exchanges of atoms, gave main values within 0.05 eV in 25. For a vacancy and an interstitial in SiC they differed by 0.6 and 0.7 eV (19 and 66%). In 6 cases the energy at some charge differed by over 0.1 eV, so the other charges and the levels are less sure. On 67 bindings in 14 semiconductors, r²SCAN in VASP differed by 0.024 eV (2%) on average, and at most by 0.18 eV (43%), for Cu in InP. That leaves out five in which VASP ended in another spin state, and those in which it gave no value. In 58 tests of r²SCAN, PBEsol and RPBE on small cells, these settings gave forces within 0.5% of those at 600 eV with the default cores.", "doubts": ["Some of these results are doubtful; see the notes after them."], "charge": {"at_the_core": 2, "in_the_perfect_crystal": 2}, "binding_energy_eV": {"r²SCAN": 2.53, "HSE06": 2.45, "dielectric-dependent r²SCAN hybrid": 2.53}, "agreement": "All find attraction. They span 0.08 eV, or 3% of their mean size.", "by_charge": {"+2": {"r²SCAN at the core": "13 Si at 2.87–3.30 Å, 0.0 μB", "r²SCAN in the perfect crystal": "10 Si at 2.58–2.84 Å, 0.0 μB", "binding_eV": {"r²SCAN": 2.53, "HSE06": 2.45}}, "+1": {"r²SCAN at the core": "11 Si at 2.78–3.33 Å, 1.0 μB", "r²SCAN in the perfect crystal": "10 Si at 2.57–2.84 Å, 1.0 μB", "binding_eV": {"r²SCAN": 2.64, "HSE06": 2.57}}, "0": {"r²SCAN at the core": "11 Si at 2.77–3.33 Å, 0.0 μB", "r²SCAN in the perfect crystal": "8 Si at 2.75–3.09 Å, 0.0 μB, and metastable, as freeing carriers to a band gains 0.30 eV"}, "−1": {"r²SCAN at the core": "leaves electrons in a band", "r²SCAN in the perfect crystal": "not calculated"}, "−2": {"r²SCAN at the core": "leaves electrons in a band", "r²SCAN in the perfect crystal": "not calculated"}}, "charge_levels": {"about": "Transitions between the charges that count, in eV above the perfect crystal's valence edge, so with no shallow, hydrogen-like ones. HSE06 has only the charges that r²SCAN makes stable, or nearly so, in or near its gap, at the core or in the crystal. The core's are given only within the window in which the clean core stays neutral, as judged by the clean array's bands and by opening a bond to trap two carriers.", "r²SCAN": {"crystal's_gap": 0.77, "in_the_perfect_crystal": {"+2/+1": 0.57}, "window": [0.21, 0.54], "at_the_core": {"+2/0": 0.45}, "binding_eV_with_the_Fermi_level_at_the_window's_ends": [2.53, 2.71]}, "HSE06": {"crystal's_gap": 1.15, "in_the_perfect_crystal": {"+2/+1": 0.92}, "window": [0.23, 0.93], "at_the_core": {"+2/0": 0.8}, "binding_eV_with_the_Fermi_level_at_the_window's_ends": [2.45, 2.7]}}, "by_place": {"about": "r²SCAN's binding at each unlike place that it relaxed, with the charge +2 there and in the perfect crystal. ", "columns": ["x from the core's middle (Å)", "y", "the clean site's volume (% over the crystal's)", "nearest atoms", "binding (eV)"], "rows": [[0.0, -0.3, 5.0, "13 Si at 2.87–3.30 Å", 2.53], [0.0, -1.3, 9.2, "11 Si at 2.81–3.34 Å", 2.34]]}, "structures_in_r²SCAN": {"about": "Of the main states. Atoms are given in Å from the guest, with z along the line, and at the core y normal to {001}. The crystal's nearest neighbours are 2.36 Å apart. An interstitial's clean site is the six nearest atoms of the clean cell. A Löwdin charge depends on its basis, and suits only a comparison of the two places.", "clean_core": {"period_ang": 3.85, "in_7.70_ang_of_line": {"rings_of_3_4_5_or_7_atoms": {"5": 4, "7": 4}, "atoms_without_their_four_usual_neighbours": {}}, "shortest_and_longest_bonds_ang": {"Si–Si": [2.27, 2.56]}, "least_and_greatest_bond_angle_deg": [96, 129]}, "at_the_core": {"ang_from_the_core's_middle": 0.3, "side": "level with its middle", "clean_site's_Voronoi_volume_percent_over_the_crystal's": 5.0, "electron's_potential_energy_at_the_clean_site_over_the_far_atoms'_eV": -0.03, "nearest_atoms": "13 Si at 2.87–3.30 Å", "host_atoms_that_moved_over_0.3_bonds": 0, "Lowdin_charge_e": 1.76, "moment_added_to_the_cell_muB": 0.0, "charge_correction_eV": 0.27, "atoms": ["Ca 0.00 0.00 0.00", "Si -1.24 1.64 2.00", "Si -1.23 1.64 -2.00", "Si 1.24 1.64 -2.00", "Si 1.24 1.64 2.00", "Si -2.37 -1.64 0.00", "Si 2.37 -1.64 0.00", "Si 0.00 -2.97 0.00", "Si 1.69 2.83 0.00", "Si -1.69 2.83 0.00", "Si -2.66 -0.22 -1.94", "Si -2.66 -0.22 1.94", "Si 2.66 -0.22 1.94", "Si 2.66 -0.22 -1.94"]}, "in_the_perfect_crystal": {"nearest_atoms": "10 Si at 2.58–2.84 Å", "host_atoms_that_moved_over_0.3_bonds": 0, "Lowdin_charge_e": 1.78, "moment_added_to_the_cell_muB": 0.0, "charge_correction_eV": 0.28, "atoms": ["Ca 0.00 0.00 0.00", "Si 1.22 -0.86 2.10", "Si 1.22 -0.86 -2.10", "Si 0.00 2.58 0.00", "Si -2.43 -0.86 0.00", "Si -2.31 1.63 0.00", "Si 1.16 1.63 2.00", "Si 1.16 1.63 -2.00", "Si -1.15 -1.64 2.00", "Si -1.15 -1.64 -2.00", "Si 2.32 -1.64 0.00"]}}, "notes_on_the_results": {"doubts": ["So whatever happens over about 5 Å from a core may owe more to the cell than to a lone dislocation."]}, "run_times": ["r²SCAN relaxation of the host alone in the dipole's cell, with a search for lower electronic states, in our DFT code (560 atoms): 302 s on 32 vCPUs (AMD EPYC).", "a search of a defect's sites and shapes, with the learned potential PET-MAD, 2 runs (560 to 576 atoms): 248 to 355 s each on 16 vCPUs (AMD EPYC, Intel Xeon).", "r²SCAN relaxation of the defect in the dipole's cell, with a search for lower electronic states, in our DFT code, 8 runs (561 atoms): 25 to 61 s each on one H100.", "relaxations with a learned potential, and not DFT, 12 runs (561 to 577 atoms): 4 to 20 s each on one shared H100.", "HSE06 single point of the defect in the dipole's cell, with a search for lower electronic states, in our DFT code, 3 runs (561 atoms): 46 to 57 s each on one H100.", "HSE06 single point of the host alone in the dipole's cell, with a search for lower electronic states, in our DFT code (560 atoms): 49 s on one H100.", "r²SCAN relaxation of carriers that the clean core traps, in the dipole's cell, with a search for lower electronic states, in our DFT code, 2 runs (560 atoms): 529 to 591 s each on 32 vCPUs (AMD EPYC).", "dielectric-dependent r²SCAN hybrid single point of the defect in the dipole's cell, with a search for lower electronic states, in our DFT code (561 atoms): 58 s on one H100.", "dielectric-dependent r²SCAN hybrid single point of the host alone in the dipole's cell, with a search for lower electronic states, in our DFT code (560 atoms): 56 s on one H200.", "r²SCAN relaxation of the host alone in the perfect supercell, with a search for lower electronic states, in our DFT code (576 atoms): 321 s on 32 vCPUs (AMD EPYC).", "r²SCAN relaxation of the defect in the perfect supercell, with a search for lower electronic states, in our DFT code, 7 runs (577 atoms): 25 to 145 s each on one H100.", "HSE06 single point of the defect in the perfect supercell, with a search for lower electronic states, in our DFT code, 3 runs (577 atoms): 47 to 63 s each on one H100.", "HSE06 single point of the host alone in the perfect supercell, with a search for lower electronic states, in our DFT code (576 atoms): 47 s on one H100.", "dielectric-dependent r²SCAN hybrid single point of the defect in the perfect supercell, with a search for lower electronic states, in our DFT code (577 atoms): 62 s on one H100.", "dielectric-dependent r²SCAN hybrid single point of the host alone in the perfect supercell, with a search for lower electronic states, in our DFT code (576 atoms): 56 s on one H200."]}